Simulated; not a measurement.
{"formula": "Ra2La2Mn4O11", "space_group": "Cmmm", "property": "magnetic ground state among collinear orders", "method": {"name": "r²SCAN+U (U = 1.7 eV on Mn)", "program": "dft", "known_error": "On oxides and halides with a U in our tests, it told rightly whether a magnet has a net moment or is an antiferromagnet in 158 of 184, missed measured ordered moments by 0.3 μB on average, and gave an order to 10 of 11 that really have none."}, "notes": ["The moments are spins alone, and a site's is that within a sphere whose radius is about 0.4 of its atom's shortest bond.", "A label such as Mn1 counts that element's sites, in the structure's order.", "The values with spin–orbit coupling rest on a further run, with no atom moved and the spins started along c. All the others leave it out.", "Nearly all the compounds of Ra from which the hull is built are copies of like elements' compounds, so a missing competing phase is likelier than usual.", "In our tests on oxides, the gap in r²SCAN with a U missed measured ones by 0.5 eV on average, and was about as often too wide as too narrow."], "caution": "Some of these results are doubtful; see the notes after them.", "values": {"magnetic_order": "antiferromagnetic", "kind_of_order_is_decided_in_this_method": true, "net_moment_μB_per_formula_unit": 0.0, "site_moments_μB": {"Mn1": [3.3, -3.3], "Mn2": [3.32, -3.32], "O4": [0.05, -0.05], "O5": [0.03, -0.03]}, "with_spin_orbit": {"sizes_of_spin_moments_μB": {"Mn": 3.31}}, "without_it_on_the_same_k_points": {"sizes_of_spin_moments_μB": {"Mn": 3.31}}, "list_of_orders": [{"order": "the ground state's order (spins opposed in all of the Mn1–Mn1 pairs at 3.73 Å, 1/3 of the Mn2–Mn2 pairs at 3.89 Å, none of the Mn1–Mn1 pairs at 3.89 Å and none of the Mn1–Mn2 pairs at 4.02 Å)", "energy_meV_per_magnetic_atom": -6.7}, {"order": "parallel spins", "energy_meV_per_magnetic_atom": 0}, {"order": "spins opposed in all of the Mn1–Mn1 pairs at 3.73 Å, all of the Mn2–Mn2 pairs at 3.89 Å, all of the Mn1–Mn1 pairs at 3.89 Å and none of the Mn1–Mn2 pairs at 4.02 Å", "energy_meV_per_magnetic_atom": 0.6}, {"order": "spins opposed in all of the Mn1–Mn1 pairs at 3.73 Å, all of the Mn2–Mn2 pairs at 3.89 Å, all of the Mn1–Mn1 pairs at 3.89 Å and all of the Mn1–Mn2 pairs at 4.02 Å", "energy_meV_per_magnetic_atom": 62}]}, "structure": {"cell": {"a": 8.299, "b": 15.607, "c": 3.893}, "sites": [["Ra", "4e", 0.25, 0.25, 0], ["La", "4g", 0.2672, 0, 0], ["Mn", "4j", 0, 0.1185, 0.5], ["Mn", "4j", 0, 0.3761, 0.5], ["O", "2c", 0.5, 0, 0.5], ["O", "4i", 0, 0.0944, 0], ["O", "4i", 0, 0.3848, 0], ["O", "4j", 0, 0.2544, 0.5], ["O", "8q", 0.2285, 0.1047, 0.5]], "relaxed_in": "r²SCAN+U (U = 1.7 eV on Mn)", "starting_structure": "a guess, made by putting other elements into another crystal's structure, with its cell estimated from like compounds, by learned potentials and a fit to DFT's volumes"}, "ground_state": {"method": "r²SCAN+U", "program": "dft", "energy_above_hull_meV_per_atom": 0}, "notes_on_the_results": {"notes": ["By their coarse meshes of k-points, the list's energies can be several meV off.", "Spins are opposed in all of the Mn1–Mn1 pairs at 3.70 Å and in all of the Mn2–Mn2 pairs at 3.87 Å. The spins form (010) layers 3.8 to 4.0 Å apart, two up and two down. The pairs that O bridges at over 140° are Mn–O–Mn at 3.87 Å (180°), all opposed; and Mn–O–Mn at 3.89 to 4.15 Å (158 to 180°), all parallel.", "This is the lowest state found from 26 collinear starts. The list's distances and energies, per Mn, are from rougher runs with fewer k-points, on the structure relaxed from parallel spins. With the two compared states relaxed and with the full k-points, this state lies 7.6 meV per Mn below parallel spins. The list leaves out further states, from +3.0 up.", "The electrons with a U may settle in several states, and this is the lowest that a search found in this cell."]}}